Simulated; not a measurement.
{"formula": "Zr4CS5", "space_group": "C2/m", "property": "electric field gradients and quadrupole couplings", "method": {"name": "r²SCAN", "program": "dft", "known_error": "In our tests on 74 crystals, 83 quadrupole couplings of various elements lay typically 10% from the measured ones, and within 25% four times in five, though small ones can be far off."}, "notes": ["The gradients are for atoms at rest. Vzz is the tensor's principal value of largest size. A coupling is the size of eQVzz/h, for the isotope's tabulated quadrupole moment Q (Stone, IAEA, INDC(NDS)-0833, 2021). A site's number counts its element's sites in the structure's order."], "caution": "Some of these results are doubtful; see the notes after them.", "structure": {"cell": {"a": 15.675, "b": 3.555, "c": 7.168, "beta": 102.69}, "sites": [["Zr", "4i", 0.1537, 0, 0.0801], ["Zr", "4i", 0.4995, 0, 0.2289], ["C", "2a", 0, 0, 0], ["S", "2c", 0, 0, 0.5], ["S", "4i", 0.3306, 0, 0.1728], ["S", "4i", 0.3357, 0, 0.6671]], "relaxed_in": "r²SCAN", "starting_structure": "a calculated one from the Alexandria database"}, "values": {"sites": {"Zr1": {"Vzz_1e21_V_per_m2": 3.47, "asymmetry": 0.47, "isotope": "91Zr", "quadrupole_coupling_size_MHz": 14.8, "highest_NQR_line_MHz": 4.26}, "Zr2": {"Vzz_1e21_V_per_m2": -2.06, "asymmetry": 0.29, "isotope": "91Zr", "quadrupole_coupling_size_MHz": 8.76, "highest_NQR_line_MHz": 2.59}, "C": {"Vzz_1e21_V_per_m2": -0.49, "asymmetry": 0.11}, "S1": {"Vzz_1e21_V_per_m2": -5.81, "asymmetry": 0.13, "Vzz_axis": "at 89° to its shortest bond (to Zr)", "isotope": "33S", "quadrupole_coupling_size_MHz": 9.75, "highest_NQR_line_MHz": 4.89}, "S2": {"Vzz_1e21_V_per_m2": 1.95, "asymmetry": 0.17, "Vzz_axis": "along a (towards a neighbouring Zr)", "isotope": "33S", "quadrupole_coupling_size_MHz": 3.27, "highest_NQR_line_MHz": 1.64}, "S3": {"Vzz_1e21_V_per_m2": -0.51, "asymmetry": 0.21, "Vzz_axis": "along b", "isotope": "33S", "quadrupole_coupling_size_MHz": 0.864, "highest_NQR_line_MHz": 0.435}}}, "ground_state": {"method": "r²SCAN", "program": "dft", "energy_above_hull_meV_per_atom": 44, "magnetic_order": "none"}, "notes_on_the_results": {"notes": ["By Löwdin's projections, S1's p orbital along the axis of Vzz holds 1.67 electrons, and the two across it 1.53 each on average; S2's p orbital along the axis of Vzz holds 1.53 electrons, and the two across it 1.56 each on average; S3's p orbital along the axis of Vzz holds 1.52 electrons, and the two across it 1.52 each on average. These counts move charge from anions to cations, so they compare only between sites with like neighbours, and to about 0.03 electron. In our tests an imbalance of under 0.2 electron followed the gradient poorly.", "At Zr1, Zr2 and C, a coarser mesh of k-points may change the gradient by up to a quarter, or by 0.04 × 10²¹ V/m² where it is small."]}, "run_times": {"this_property": ["r²SCAN single point with electric field gradients, 2 runs (10 atoms): 13 s (972 k-points) and 38 s (2,304 k-points) on 16 vCPUs (Intel Xeon).", "r²SCAN single point (10 atoms, 540 k-points): 20 s on 16 vCPUs (Intel Xeon).", "Together these used 19 vCPU-minutes."]}}